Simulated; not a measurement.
{"formula": "Cu2TcCl6", "space_group": "R-3", "property": "orbital make-up of the electronic states", "method": {"name": "r²SCAN+rVV10, with Löwdin's projections of the states", "program": "our DFT code", "known_error": "In our tests on 61 crystals, our DFT code and VASP agreed within 0.05 eV on a centre and 1 point on a share nine times in ten, but another choice of orbitals often changes a share by 10 to 60% of itself, and typically moves a centre by 0.1 eV, or by 0.3 for an early metal's d and 0.7 for a metal's p."}, "notes": ["Our DFT code projects the states on free atoms' orbitals, made orthogonal by Löwdin's method, and our own script averages over energy, so counts and shares are approximate.", "A shell's centre is the mean energy of the middle 80% of its filled states, over all its element's atoms, and its marks are the means around their 10% and 90% points. Its count includes its share of the bonds, so a formally empty shell has one too.", "Energies are from the valence-band top, and states are counted down to −12 eV, or −17 for Cl 3p. A shell may have gaps between its marks, so its centre is a mean and needn't be a level. Weight in a distant band can pull a mark far out, and the centre too.", "The shares of the highest filled and the lowest empty state are means over any states that are degenerate with them. Those within 0.3 eV can differ, since a flatter band nearby can outweigh that state.", "The rest of the states lies in shells that aren't named, such as most elements' outer s, or in no orbital, as between the atoms. Most metals' empty p shells aren't projected on, so their neighbours' counts and shares take in part of that weight.", "The remaining notes are on the crystal's structure and ground state.", "A non-collinear magnetic order, of which none was calculated, may be lower.", "Without a U, the gap in r²SCAN+rVV10 of a compound with moments on an open d shell can be several times too narrow.", "r²SCAN+rVV10 can choose the wrong magnetic order, or give one to a crystal that really has none."], "caution": "The crystal's structure or ground state is in some doubt; see the notes after the results.", "structure": {"cell": {"a": 6.187, "c": 17.206}, "sites": [["Cu", "6c", 0, 0, 0.2551], ["Tc", "3a", 0, 0, 0], ["Cl", "18f", -0.0173, 0.3019, 0.9192]], "relaxed_in": "r²SCAN+rVV10", "starting_structure": "a calculated one, made by putting other elements into a structure from the Materials Project or the Crystallography Open Database and relaxing it with the learned potential PET-OMat"}, "values": {"filled_shells": {"Cu 3d": {"electrons_per_atom": 9.7, "centre_eV": -0.72, "lower_mark_eV": -2.9, "upper_mark_eV": -0.1}, "Tc 4d": {"electrons_per_atom": 5.2, "centre_eV": -3.43, "lower_mark_eV": -5.7, "upper_mark_eV": -0.8}, "Cl 3p": {"electrons_per_atom": 5.4, "centre_eV": -3.77, "lower_mark_eV": -5.6, "upper_mark_eV": -1.5}}, "shares_within_0.3_eV_of_the_valence_band_top_percent": {"Cu 3d": 70, "Cl 3p": 24, "Tc 4d": 4, "the rest": 2}, "shares_within_0.3_eV_of_the_conduction_band_bottom_percent": {"Tc 4d": 72, "Cl 3p": 17, "Cu 3d": 6, "the rest": 4}, "shares_of_the_highest_filled_state_percent": {"Cu 3d": 62, "Cl 3p": 29, "Tc 4d": 7, "the rest": 2}, "shares_of_the_lowest_empty_state_percent": {"Tc 4d": 74, "Cl 3p": 14, "Cu 3d": 5, "the rest": 7}}, "ground_state": {"method": "r²SCAN+rVV10", "program": "our DFT code", "energy_above_hull_meV_per_atom": 0, "magnetic_order": "antiferromagnetic"}, "notes_on_the_results": {"notes": ["The remaining notes are on the crystal's structure and ground state.", "In its magnetic order, a distortion strains the crystal by up to 0.3% and shifts atoms by up to 0.02 Å, which is averaged out in the structure that is given."]}, "run_times": {"this_property": ["Our DFT code, r²SCAN+rVV10 single point with density of states (18 atoms, 100 k-points, 486-point k-mesh for the density of states, spin-polarised): 99 s on 16 vCPUs (AMD EPYC)."]}}